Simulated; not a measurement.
{"formula": "EuB2H6", "space_group": "C2/m", "property": "orbital make-up of the electronic states", "method": {"name": "r²SCAN, with Löwdin's projections of the states", "program": "our DFT code", "known_error": "In our tests on 61 crystals, our DFT code and VASP agreed within 0.05 eV on a centre and 1 point on a share nine times in ten, but another choice of orbitals often changes a share by 10 to 60% of itself, and typically moves a centre by 0.1 eV, or by 0.3 for an early metal's d and 0.7 for a metal's p."}, "notes": ["Our DFT code projects the states on free atoms' orbitals, made orthogonal by Löwdin's method, and our own script averages over energy, so counts and shares are approximate.", "A shell's centre is the mean energy of the middle 80% of its filled states, over all its element's atoms, and its marks are the means around their 10% and 90% points. Its count includes its share of the bonds, so a formally empty shell has one too.", "Energies are from the valence-band top, and states are counted down to −12 eV, or −17 for Eu 5d and B 2p. A shell may have gaps between its marks, so its centre is a mean and needn't be a level. Weight in a distant band can pull a mark far out, and the centre too.", "The shares of the highest filled and the lowest empty state are means over any states that are degenerate with them. Those within 0.3 eV can differ, since a flatter band nearby can outweigh that state.", "The rest of the states lies in shells that aren't named, such as most elements' outer s, or in no orbital, as between the atoms. Most metals' empty p shells aren't projected on, so their neighbours' counts and shares take in part of that weight.", "The d shell of Eu is wide enough to take in part of the neighbours' states, so its weight in the filled states can be too high.", "These states are calculated without spin–orbit coupling, which would split Eu 4f.", "The remaining notes are on the crystal's structure and ground state.", "r²SCAN can make the volume of a compound of divalent Eu 5% too small.", "r²SCAN puts europium's filled 4f states too high, so the real gap may be much wider than r²SCAN's.", "r²SCAN can choose the wrong magnetic order, or give one to a crystal that really has none."], "structure": {"cell": {"a": 6.234, "b": 5.87, "c": 5.148, "beta": 125.49}, "sites": [["Eu", "2a", 0, 0, 0], ["B", "4i", 0.355, 0, 0.8063], ["H", "4i", 0.3907, 0, 0.5963], ["H", "8j", 0.2086, 0.1637, 0.7472]], "relaxed_in": "r²SCAN", "starting_structure": "a calculated one from the Alexandria database"}, "values": {"filled_shells": {"Eu 5d": {"electrons_per_atom": 1.0, "centre_eV": -6.74, "lower_mark_eV": -11.1, "upper_mark_eV": -4.0}, "Eu 4f": {"electrons_per_atom": 7.0, "centre_eV": -0.18, "lower_mark_eV": -0.3, "upper_mark_eV": -0.1}, "B 2p": {"electrons_per_atom": 2.7, "centre_eV": -5.08, "lower_mark_eV": -7.8, "upper_mark_eV": -3.4}, "H 1s": {"electrons_per_atom": 0.9, "centre_eV": -6.55, "lower_mark_eV": -10.9, "upper_mark_eV": -4.1}}, "shares_within_0.3_eV_of_the_valence_band_top_percent": {"Eu 4f": 99, "B 2p": 1}, "shares_within_0.3_eV_of_the_conduction_band_bottom_percent": {"Eu 5d": 82, "B 2p": 13, "Eu 4f": 2, "H 1s": 1, "the rest": 2}, "shares_of_the_highest_filled_state_percent": {"Eu 4f": 94, "B 2p": 3, "H 1s": 2}, "shares_of_the_lowest_empty_state_percent": {"Eu 5d": 86, "B 2p": 12, "the rest": 1}, "other_spins_edge_below_the_valence_band_top_eV": 2.78, "other_spins_edge_above_the_conduction_band_bottom_eV": 0.6, "top_and_bottom_have_opposite_spins": false}, "ground_state": {"method": "r²SCAN", "program": "our DFT code", "energy_above_hull_meV_per_atom": 14, "magnetic_order": "ferromagnetic"}, "run_times": {"this_property": ["Our DFT code, r²SCAN single point with density of states (9 atoms, 8×8×8 k-mesh, 15×15×15 k-mesh for the density of states, spin-polarised): 44 s on 16 vCPUs (Intel Xeon)."]}}